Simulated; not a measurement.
{"material": "amorphous SiO₂/largely crystalline HfO₂ with an oxide layer of 75% Ge and 25% Po", "family": "dipole layers between amorphous silica and largely crystalline hafnia", "design": {"dopant": "Po", "codopant": "Ge", "share": 75}, "added_cations_1e14_per_cm2": {"Ge": 5.44, "Po": 1.81}, "method": "Learned potentials made this structure. NEP89 quenched the two films, and PET-MAD relaxed them, and then, with every mass set to 25 u, melted the middle of the stack at 5000 K, held it at 3200 K for 4.5 ps, cooled it to 1400 K in 9 ps and then to 100 K, and relaxed it. r²SCAN at 500 eV (PAW, Γ point, dipole correction) then relaxed it for up to 12 steps, towards 0.12 eV/Å. Atoms tagged 0 stayed where the potentials put them, and those tagged 2 moved as one body. The undoped stacks' and crystalline oxides' values were calculated beforehand in the DFT code, with the same PAW files. A threshold shift is the vacuum step of a blank, which is the same stack with a layer of HfO₂, less this stack's.", "check_against_measurements": "This method missed its check: for six elements, differences between mean shifts were 0.32 V off, where 0.25 was allowed and predicting no change gives 0.44. That supports a large change's direction, and not its size. The other quantities are unchecked. No measured shift was compared for Ge. No measured shift was compared for Po.", "limits": "There is no silicon channel, gate metal or fixed charge, and the layer was put at the interface by hand. The potentials have no explicit long-range electrostatics. PET-MAD's energies favour large dipoles more than r²SCAN's do, so it probably exaggerates differences between layers. The slab's free faces can set its gap. The melt's height is fixed by an assumed volume for each oxide, which the added thickness mostly repeats.", "note": "This is one small glass. Its step scatters from glass to glass by 0.6 to 1.2 V, depending on the layer, so only the mean of many is a prediction. A state's shares are as the DFT code divides it among the atoms, and another division would give other shares.", "zero_of_the_shifts": "The blank only adds HfO₂ to HfO₂, which should shift nothing, yet its vacuum step lies 0.26 ± 0.05 V from that of the stack with no layer, for an unknown cause. So the zero of these shifts is unsure by about that much, and those from the blank were mostly more negative than the measured ones.", "threshold_shift_of_all_cells_V": {"mean": -0.609, "standard_error": 0.074, "cells": 126, "mean_from_the_stack_with_no_layer": -0.348}, "r2SCAN": {"vacuum_step_hafnia_less_silica_eV": 0.452, "slab_gap_eV": 2.774, "highest_filled_state_shares": {"O": 0.95, "Si": 0.0, "Hf": 0.04, "Ge": 0.0, "Po": 0.0}, "lowest_empty_state_shares": {"O": 0.52, "Si": 0.01, "Hf": 0.06, "Ge": 0.04, "Po": 0.37}, "threshold_shift_V": -2.001, "largest_force_left_eV_per_angstrom": 0.109, "dopants": {"Ge": {"effective_coordination_number": 4.19, "oxygen_bond_angstrom": 1.772, "share_of_its_oxygens_on_Si": 0.22, "share_of_its_oxygens_on_Hf": 0.7}, "Po": {"effective_coordination_number": 4.31, "oxygen_bond_angstrom": 2.132, "share_of_its_oxygens_on_Si": 0.0, "share_of_its_oxygens_on_Hf": 0.8}}, "Si_O_Si_bridges": 45, "oxygens_on_one_Si": 6, "O_O_bonds": 0}, "structure_from_the_learned_potentials": {"cell_angstrom": [10.5, 10.5, 29.0], "elements": "O O Si O O O O O O O Si O O O Si Si O O Si Si O O Si Si O O Si O Si Si O Si Si Si Si Si O Si Si O Si O Si O O O O O Si O O O O O O Si O O O O O O O Si O O Si O O O O O Hf O O Hf O O O O O Hf Hf Hf O Hf O O O O Hf O O O Hf O O Hf Hf O O O O O O O Hf O O O Hf Hf Hf O O O O O O O O Hf O O O Hf Hf Hf O Hf O Hf O O Hf O O O O Hf Hf Hf O O O O O O Ge Ge O O Po Ge O O Ge O O Po Ge O O Ge O O O O", "tags": "010111010010110100001001011111000111000000000101000011110111110111111000211212212211112222212211112211211212211121122121221121121222211211221221111111111111111111111111", "positions_angstrom": [[8.918, 8.432, 8.244], [9.671, 10.16, 12.816], [9.775, 1.052, 7.01], [7.865, 10.156, 9.997], [0.848, 0.036, 10.716], [5.583, 0.723, 10.923], [4.837, 8.443, 7.842], [2.265, 6.487, 11.389], [6.283, 1.078, 8.458], [0.777, 1.049, 6.423], [6.651, 7.874, 11.865], [5.702, 6.305, 5.414], [9.823, 8.487, 10.708], [4.87, 6.489, 9.818], [7.134, 6.383, 6.286], [0.114, 9.49, 11.698], [3.78, 4.45, 5.159], [2.109, 9.531, 5.298], [1.842, 8.138, 6.139], [5.511, 2.351, 7.812], [7.613, 8.492, 12.969], [2.535, 3.349, 7.112], [4.111, 5.93, 5.809], [8.014, 3.823, 10.289], [6.579, 3.515, 7.589], [2.634, 6.994, 14.113], [0.508, 1.3, 9.806], [4.1, 4.665, 11.565], [1.695, 7.199, 12.718], [8.512, 8.677, 9.782], [4.159, 5.885, 7.433], [8.142, 3.76, 7.311], [2.794, 3.078, 8.681], [1.234, 6.362, 14.873], [2.52, 4.908, 11.078], [10.372, 3.51, 11.926], [8.94, 2.442, 6.711], [2.239, 0.499, 5.996], [9.228, 8.556, 6.653], [8.087, 7.658, 5.884], [5.133, 6.892, 8.276], [8.111, 5.044, 6.286], [3.501, 2.99, 5.848], [4.367, 2.756, 8.881], [4.866, 2.257, 6.338], [9.067, 4.367, 11.417], [2.849, 6.98, 5.49], [6.56, 4.521, 10.48], [3.508, 9.333, 8.171], [3.264, 0.193, 7.277], [6.653, 6.576, 7.828], [2.259, 8.384, 7.708], [7.408, 7.67, 10.418], [1.348, 8.709, 12.407], [1.361, 4.179, 11.93], [4.487, 10.03, 11.12], [0.204, 7.961, 6.196], [2.428, 4.419, 9.547], [7.654, 2.242, 10.458], [6.043, 6.386, 12.213], [5.31, 8.743, 11.603], [1.324, 4.93, 15.522], [8.663, 4.085, 8.822], [6.88, 0.919, 9.962], [3.644, 9.739, 9.747], [6.66, 6.772, 18.654], [5.42, 5.519, 10.995], [1.888, 1.862, 9.197], [10.105, 2.999, 13.41], [9.102, 10.183, 6.401], [2.8, 1.732, 5.065], [9.939, 0.973, 8.63], [10.363, 8.016, 23.508], [3.109, 6.314, 17.357], [0.473, 1.745, 18.399], [6.863, 2.769, 23.51], [8.18, 2.642, 19.786], [1.616, 4.062, 23.882], [3.363, 1.293, 22.121], [3.172, 2.301, 13.748], [10.361, 9.268, 21.924], [3.363, 2.767, 23.508], [3.441, 9.701, 19.757], [10.315, 9.447, 19.765], [1.676, 5.619, 20.238], [6.822, 0.991, 15.979], [8.613, 1.623, 23.935], [3.363, 6.544, 22.123], [6.864, 6.543, 22.122], [8.612, 9.312, 23.882], [8.613, 5.431, 22.41], [5.325, 1.16, 14.343], [10.364, 6.546, 22.119], [1.612, 1.621, 23.933], [2.983, 4.406, 16.511], [10.42, 4.63, 18.347], [3.841, 4.112, 18.367], [9.448, 2.949, 18.255], [3.363, 8.017, 23.51], [5.113, 1.621, 23.934], [5.175, 5.352, 20.32], [8.099, 1.361, 17.492], [10.362, 1.295, 22.122], [3.17, 1.169, 18.95], [5.337, 10.375, 20.217], [5.114, 6.871, 23.934], [3.462, 5.999, 19.431], [6.862, 9.267, 21.926], [10.362, 4.018, 21.928], [8.436, 10.448, 20.233], [6.978, 1.025, 19.208], [6.872, 4.368, 19.754], [6.864, 8.016, 23.509], [0.877, 7.885, 19.294], [6.96, 9.422, 18.264], [5.109, 4.062, 23.883], [8.61, 4.063, 23.884], [5.119, 7.882, 16.253], [6.863, 1.294, 22.123], [4.16, 7.857, 19.58], [8.615, 6.871, 23.935], [5.113, 0.181, 22.41], [9.415, 7.097, 17.552], [9.478, 8.623, 15.142], [3.363, 4.017, 21.924], [1.752, 0.838, 17.281], [6.979, 8.398, 19.941], [1.612, 0.182, 22.407], [2.798, 9.475, 17.738], [5.113, 5.432, 22.41], [5.112, 9.311, 23.883], [8.612, 0.182, 22.409], [6.863, 4.016, 21.926], [0.802, 1.379, 15.549], [3.255, 8.212, 16.31], [1.611, 9.312, 23.88], [5.647, 2.618, 19.544], [7.053, 9.675, 15.232], [3.363, 9.266, 21.925], [10.363, 2.767, 23.51], [10.248, 6.23, 19.487], [1.612, 5.432, 22.41], [1.612, 6.871, 23.935], [9.287, 3.366, 16.027], [0.062, 9.813, 17.594], [7.413, 5.821, 15.451], [8.538, 5.345, 20.31], [4.375, 4.52, 15.141], [8.484, 9.619, 14.082], [4.295, 2.345, 18.355], [7.517, 4.155, 17.789], [8.881, 7.919, 20.057], [7.08, 7.613, 16.791], [3.634, 0.584, 13.961], [3.064, 10.01, 15.176], [1.559, 10.305, 20.321], [10.218, 8.365, 16.7], [0.402, 6.47, 13.476], [1.173, 7.575, 15.998], [5.054, 3.23, 13.762], [7.697, 4.269, 16.066], [3.514, 10.46, 12.336], [10.388, 2.37, 10.804], [9.918, 2.111, 14.874], [5.48, 1.252, 17.464], [3.081, 2.385, 16.766], [6.712, 3.023, 15.257], [8.57, 0.984, 14.681]]}, "structure_after_r2SCAN": {"cell_angstrom": [10.5, 10.5, 29.0], "elements": "O O Si O O O O O O O Si O O O Si Si O O Si Si O O Si Si O O Si O Si Si O Si Si Si Si Si O Si Si O Si O Si O O O O O Si O O O O O O Si O O O O O O O Si O O Si O O O O O Hf O O Hf O O O O O Hf Hf Hf O Hf O O O O Hf O O O Hf O O Hf Hf O O O O O O O Hf O O O Hf Hf Hf O O O O O O O O Hf O O O Hf Hf Hf O Hf O Hf O O Hf O O O O Hf Hf Hf O O O O O O Ge Ge O O Po Ge O O Ge O O Po Ge O O Ge O O O O", "tags": "010111010010110100001001011111000111000000000101000011110111110111111000211212212211112222212211112211211212211121122121221121121222211211221221111111111111111111111111", "positions_angstrom": [[8.918, 8.432, 8.244], [9.65, 10.154, 12.777], [9.775, 1.052, 7.01], [7.866, 10.166, 9.991], [0.819, 0.025, 10.69], [5.567, 0.703, 10.925], [4.837, 8.443, 7.842], [2.195, 6.483, 11.283], [6.283, 1.078, 8.458], [0.777, 1.049, 6.423], [6.593, 7.867, 11.807], [5.702, 6.305, 5.414], [9.79, 8.458, 10.696], [4.846, 6.48, 9.804], [7.134, 6.383, 6.286], [0.086, 9.478, 11.671], [3.78, 4.45, 5.159], [2.109, 9.531, 5.298], [1.842, 8.138, 6.139], [5.511, 2.351, 7.812], [7.594, 8.501, 12.849], [2.535, 3.349, 7.112], [4.111, 5.93, 5.809], [7.996, 3.822, 10.285], [6.579, 3.515, 7.589], [2.525, 6.866, 14.008], [0.516, 1.303, 9.793], [4.059, 4.665, 11.537], [1.611, 7.161, 12.625], [8.485, 8.676, 9.776], [4.159, 5.885, 7.433], [8.142, 3.76, 7.311], [2.794, 3.078, 8.681], [1.096, 6.238, 14.729], [2.484, 4.903, 11.049], [10.352, 3.504, 11.902], [8.94, 2.442, 6.711], [2.239, 0.499, 5.996], [9.228, 8.556, 6.653], [8.087, 7.658, 5.884], [5.133, 6.892, 8.276], [8.111, 5.044, 6.286], [3.501, 2.99, 5.848], [4.367, 2.756, 8.881], [4.866, 2.257, 6.338], [9.04, 4.369, 11.412], [2.849, 6.98, 5.49], [6.535, 4.515, 10.455], [3.508, 9.333, 8.171], [3.264, 0.193, 7.277], [6.653, 6.576, 7.828], [2.259, 8.384, 7.708], [7.337, 7.682, 10.346], [1.321, 8.69, 12.363], [1.346, 4.168, 11.922], [4.446, 10.029, 11.11], [0.204, 7.961, 6.196], [2.398, 4.412, 9.52], [7.634, 2.243, 10.46], [6.013, 6.379, 12.18], [5.24, 8.722, 11.584], [1.176, 4.785, 15.322], [8.663, 4.085, 8.822], [6.865, 0.915, 9.972], [3.622, 9.745, 9.728], [6.521, 6.656, 18.496], [5.386, 5.503, 10.978], [1.908, 1.844, 9.187], [10.055, 2.92, 13.342], [9.102, 10.183, 6.401], [2.8, 1.732, 5.065], [9.939, 0.973, 8.63], [10.236, 7.836, 23.349], [2.954, 6.15, 17.223], [0.303, 1.593, 18.318], [6.736, 2.588, 23.352], [8.04, 2.488, 19.654], [1.489, 3.882, 23.723], [3.236, 1.113, 21.962], [3.012, 2.217, 13.703], [10.234, 9.088, 21.766], [3.236, 2.587, 23.349], [3.316, 9.547, 19.625], [10.173, 9.278, 19.628], [1.525, 5.488, 20.083], [6.666, 0.85, 15.899], [8.486, 1.443, 23.776], [3.236, 6.364, 21.964], [6.737, 6.363, 21.963], [8.484, 9.132, 23.724], [8.486, 5.251, 22.251], [5.138, 1.036, 14.311], [10.237, 6.366, 21.96], [1.485, 1.441, 23.774], [2.768, 4.242, 16.419], [10.322, 4.49, 18.155], [3.644, 3.954, 18.267], [9.307, 2.818, 18.142], [3.236, 7.837, 23.351], [4.986, 1.441, 23.775], [5.046, 5.212, 20.162], [7.96, 1.251, 17.364], [10.235, 1.114, 21.963], [3.018, 1.028, 18.858], [5.237, 10.193, 20.048], [4.987, 6.691, 23.776], [3.326, 5.84, 19.312], [6.735, 9.087, 21.767], [10.235, 3.838, 21.769], [8.296, 10.277, 20.068], [6.843, 0.884, 19.094], [6.733, 4.217, 19.63], [6.737, 7.836, 23.35], [0.695, 7.723, 19.033], [6.848, 9.294, 18.075], [4.982, 3.882, 23.724], [8.482, 3.883, 23.726], [4.971, 7.773, 16.104], [6.736, 1.114, 21.964], [4.0, 7.704, 19.385], [8.488, 6.691, 23.776], [4.986, 0.001, 22.251], [9.204, 6.952, 17.352], [9.409, 8.532, 15.002], [3.236, 3.837, 21.766], [1.585, 0.679, 17.212], [6.849, 8.265, 19.778], [1.485, 0.002, 22.248], [2.657, 9.34, 17.618], [4.986, 5.252, 22.251], [4.985, 9.131, 23.724], [8.484, 0.002, 22.25], [6.736, 3.836, 21.768], [0.639, 1.24, 15.459], [3.109, 8.056, 16.222], [1.484, 9.132, 23.722], [5.499, 2.476, 19.417], [6.979, 9.549, 15.146], [3.236, 9.086, 21.766], [10.236, 2.587, 23.352], [10.114, 6.06, 19.331], [1.485, 5.252, 22.251], [1.485, 6.691, 23.776], [9.149, 3.257, 15.912], [-0.09, 9.682, 17.449], [7.248, 5.691, 15.315], [8.413, 5.173, 20.139], [4.221, 4.359, 15.102], [8.423, 9.586, 14.011], [4.136, 2.202, 18.253], [7.367, 4.02, 17.661], [8.739, 7.755, 19.895], [6.936, 7.498, 16.649], [3.438, 0.493, 13.927], [2.85, 9.852, 15.058], [1.425, 10.111, 20.152], [10.083, 8.217, 16.581], [0.289, 6.427, 13.321], [1.03, 7.412, 15.882], [4.904, 3.083, 13.752], [7.558, 4.152, 15.948], [3.419, 10.455, 12.261], [10.389, 2.41, 10.738], [9.785, 2.007, 14.779], [5.31, 1.117, 17.342], [2.899, 2.232, 16.658], [6.565, 2.886, 15.164], [8.404, 0.924, 14.537]]}, "run_times": ["melt and quench of 2 cells with the learned potential PET-MAD, 64 runs (168 atoms): 3,401 to 5,595 s each on 4 vCPUs (AMD EPYC, Intel Xeon).", "r²SCAN relaxation, 128 runs (168 atoms): 415 to 2,333 s each on 16 vCPUs (AMD EPYC, Intel Xeon).", "HSE06 single point, 4 runs (168 atoms): 967 to 1,011 s each on 16 vCPUs (AMD EPYC)."]}